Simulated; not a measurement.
{"formula": "Ba3Bi2TeO9", "space_group": "P-3c1", "property": "relaxed structure and ground state", "method": {"name": "r²SCAN0", "program": "dft", "in_general": "The crystal is relaxed with density functional theory in a plane-wave PAW code, using r²SCAN0, a hybrid of r²SCAN with a quarter of exact exchange, with spin. DFT starts from a learned potential's guess (PET-MAD or PET-OMat) where that lies near the starting structure, and from the starting structure too where the guess goes far. A few collinear magnetic orders are tried wherever a moment survives, and the relaxation keeps the starting symmetry unless such an order lowers it. All this is at 0 K, for perfectly ordered crystals, without zero-point energy, spin–orbit coupling, a Hubbard U or long-range dispersion forces. Here r²SCAN relaxes each crystal first and searches its magnetic orders. r²SCAN0 then relaxes it again on a coarser k-mesh, and its energy is corrected to the usual mesh by the change that r²SCAN shows between the two. In HSE06, where we tested it, that leaves an error of about 2 meV per atom in an insulator, and up to 20 in a metal. Where both functionals give a crystal no moments and a gap of over 0.15 eV, and r²SCAN shows that the coarser mesh displaces its structure, that is corrected in the same way.", "caveats": ["Here k is in the reciprocal axes of the conventional cell. r²SCAN0 is meant for wide gaps. In our tests, those that it put under 5 eV were 0.8 eV too wide on average.", "Spin–orbit coupling, which is left out, may narrow this gap. In our tests on 266 insulators with bismuth, pooled over methods from PBE and r²SCAN to hybrids and G₀W₀, it took 0.45 eV off the gap in the median, and up to 1.7."]}, "structure": {"cell": {"a": 6.176, "c": 14.731}, "sites": [["Ba", "2a", 0, 0, 0.25], ["Ba", "4d", "1/3", "2/3", 0.0794], ["Bi", "4d", "1/3", "2/3", 0.3317], ["Te", "2b", 0, 0, 0], ["O", "6f", 0.449, 0, 0.25], ["O", "12g", 0.0749, 0.2834, 0.9252]], "relaxed_in": "r²SCAN0", "starting_structure": "a measured one from the Crystallography Open Database", "before_relaxation": {"space_group": "P-3c1", "cell": {"a": 6.183, "c": 14.864}, "sites": [["Ba", "2a", 0, 0, 0.25], ["Ba", "4d", "1/3", "2/3", 0.081], ["Bi", "4d", "1/3", "2/3", 0.3314], ["Te", "2b", 0, 0, 0], ["O", "6f", 0.4543, 0, 0.25], ["O", "12g", 0.0866, 0.2882, 0.926]]}}, "values": {"volume_Å3_per_atom": 16.22, "density_g_per_cm3": 7.52, "formation_energy_eV_per_atom": -2.059, "band_gap_eV": 4.06, "least_direct_gap_eV": 4.21, "magnetic_order": "none"}, "measured": ["Measured at an unlisted temperature: a = 6.183 Å and c = 14.864 Å (Park and Woodward, International Journal of Inorganic Materials 2, 153, 2000; COD 1521722). The relaxed volume is 1.1% smaller. In the measured cell, the relaxed fractional coordinates put every atom within 0.07 Å of its measured place."], "notes_on_the_results": {"notes": ["Relaxed Ba₃Bi₂TeO₉: space group P-3c1, 30 atoms in the primitive cell, 16.22 Å³ per atom, 7.52 g/cm³", "Neighbours: Ba1 has 12 O (3 at 2.77, 6 at 3.02 and 3 at 3.40 Å) [distorted BaO₁₂ cuboctahedron]. Ba2 has 9 O (3 at 2.69, 3 at 3.09 and 3 at 3.10 Å) [3 more O at 3.51 Å]. Bi has 6 O (3 at 2.17 and 3 at 2.50 Å). Te has 6 O at 1.92 Å [TeO₆ octahedron]. O1 has 2 Bi at 2.17 Å (163° apart) and 4 Ba (1 at 2.77, 2 at 3.10 and 1 at 3.40 Å). O2 has 1 Te at 1.92 Å, 1 Bi at 2.50 Å and 3 Ba (1 at 2.69, 1 at 3.02 and 1 at 3.09 Å). The shortest Ba–Bi distance is 3.65 Å and Ba–Te 3.68 Å.", "Formation energy: −2.059 eV per atom, from bcc Ba (space group Im-3m), rhombohedral Bi (space group R-3m), trigonal Te (space group P3_121) and O₂ molecules.", "Magnetism: no moments.", "r²SCAN had relaxed the crystal to 16.51 Å³ per atom.", "Band gap (r²SCAN0): 4.06 eV, indirect, from a point near k = (0.01, 0.25, 0.12) to Γ. The least direct gap is 4.21 eV, at Γ. Spin–orbit coupling, which is left out, may narrow this gap. In our tests on 266 insulators with bismuth, pooled over methods from PBE and r²SCAN to hybrids and G₀W₀, it took 0.45 eV off the gap in the median, and up to 1.7. On this structure r²SCAN's gap is 2.60 eV, and its least direct gap is 2.73 eV. Here k is in the reciprocal axes of the conventional cell. r²SCAN0 is meant for wide gaps. In our tests, those that it put under 5 eV were 0.8 eV too wide on average."]}, "run_times": {"this_calculation": ["r²SCAN single point (30 atoms, 36 k-points, spin-polarised): 11 s on 16 vCPUs (AMD EPYC).", "r²SCAN single point, 3 runs (30 atoms): from 9 s (9 k-points) to 27 s (72 k-points) on 4 vCPUs, summing to 58 s.", "r²SCAN relaxation (30 atoms, 36 k-points, 5 steps): 14 s on 16 vCPUs (AMD EPYC).", "r²SCAN0 relaxation (30 atoms, 9 k-points, 6 steps): 65 s on 16 vCPUs (Intel Xeon).", "r²SCAN single point with band energies, 4 runs (30 atoms, 36 k-points): from 9 s (bands at 15 k-points) to 21 s (bands at 19 k-points) on 16 vCPUs (Intel Xeon), summing to 54 s.", "r²SCAN0 single point with band energies (30 atoms, 36 k-points, bands at 1 k-point): 89 s on 16 vCPUs (Intel Xeon).", "Together these used 66 vCPU-minutes."]}}